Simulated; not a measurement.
{"formula": "Sr2ZnP2", "space_group": "Ibam", "property": "point defect", "of": {"defect": "interstitial H"}, "method": {"name": "DD-RSH-CAM supercell at one k-point, with the atoms held where r²SCAN+rVV10 left them after a search in PBEsol, and corrected for its size", "program": "VASP 6.6.1, with our DFT code for the band gap and the permittivities, and pydefect 0.10.1 for the correction", "known_error": "Hydrogen's levels were 0.13 eV from measured ones on average in eight semiconductors."}, "notes": ["Charges from +1 to −1 were calculated, in a supercell of 50 atoms whose images lie 11.6 Å apart. There, at one mean-value k-point, away from Γ, VASP relaxed ten defect structures with PBEsol, and then, with r²SCAN+rVV10, the best at each charge that the defect held. A relaxation stops, often at its first step in the second functional, once it is predicted to gain under 4 meV more in the first or 8 meV in the second, and that gain is counted. One that runs out of steps may have up to 50 meV left. The size correction (after Kumagai and Oba) uses a static permittivity of 14 to 21 by axis.", "Only its likeliest places were calculated, so a lower one may have been missed. Only the nearest neighbours are listed, so longer bonds may be left out."], "caution": "The crystal's structure or ground state is in some doubt; see the notes after the results.", "values": {"host_band_gap_eV": 1.62, "stable_charges": [1, -1], "transition_levels": [{"charges": "+1/-1", "above_valence_band_eV": 1.04, "below_conduction_band_eV": 0.57}]}, "structure": {"cell": {"a": 6.443, "b": 12.456, "c": 6.173}, "sites": [["Sr", "8j", 0.1912, 0.3594, 0], ["Zn", "4a", 0, 0, 0.25], ["P", "8j", 0.2089, 0.1109, 0]], "relaxed_in": "r²SCAN+rVV10", "starting_structure": "a calculated one from the Open Quantum Materials Database"}, "ground_state": {"method": "r²SCAN+rVV10", "program": "our DFT code", "energy_above_hull_meV_per_atom": 0, "magnetic_order": "none"}, "notes_on_the_results": {"notes": ["VASP then ran DD-RSH-CAM on two of the defect's structures and on the perfect cell, with the atoms held. Those are the states that were stable in r²SCAN or might become so, and the hybrid hasn't tested any other charge. The valence-band top is the perfect cell's highest level, moved by r²SCAN's step from its k-point to the true top, and the gap of 1.6 eV is DD-RSH-CAM's by our DFT code. DD-RSH-CAM's share of exact exchange falls from 100% at short range to 13% at long range, which is the inverse of the crystal's electronic permittivity, and is half way between at 0.4 Å.", "As the Fermi level rises through the gap, the defect's charge goes from +1 to −1. (+1/−1) lies 1.04 eV above the valence-band top and 0.57 eV below the conduction-band bottom. It takes more than one electron at once (negative U), and there the charge 0 lies 0.55 eV higher by a hydrogen-like estimate.", "Counting from the valence-band top, the study from r²SCAN+rVV10's energies, in HSE06's gap of 1.4 eV, has (+1/−1) at 0.86 eV. That puts (+1/−1) 0.54 eV below HSE06's conduction-band bottom.", "At a charge of +1, it has 1 P at 1.46 Å. At a charge of −1, it has 4 Sr at 2.24 to 2.64 Å.", "The remaining notes are on the crystal's structure and ground state.", "At its size, the gap in r²SCAN+rVV10 is typically 20 to 40% too narrow, by our tests, and can be under half the real one."]}, "run_times": {"this_property": ["Our DFT code, r²SCAN DFPT permittivity and Born charges with their ground state (10 atoms, 96 k-points, further k-points of its own for the field's response): 22 s on 16 vCPUs (AMD EPYC).", "Our DFT code, RPA@r²SCAN dielectric matrix at one q-point with its ground state (10 atoms, 4 k-points, 1,033 empty bands, 150 eV screening cutoff): 28 s on 16 vCPUs (Intel Xeon).", "Our DFT code, DD-RSH-CAM single point (10 atoms, 75 k-points): 58 s on 16 vCPUs (Intel Xeon).", "Our DFT code, DD-RSH-CAM's screened stand-in single point with band energies (10 atoms, 75 k-points, bands at 1 k-point): 54 s on 16 vCPUs (Intel Xeon).", "Our DFT code, r²SCAN single point, 2 runs (10 atoms): 10 s (36 k-points) and 14 s (147 k-points) on 4 vCPUs (AMD EPYC).", "Our DFT code, r²SCAN single point with band energies, 2 runs (10 atoms, 36 k-points): 8 s (bands at 8 k-points) and 21 s (bands at 63 k-points) on 4 vCPUs (AMD EPYC).", "Our DFT code, HSE06 single point with band energies (10 atoms, 75 k-points, bands at 1 k-point): 2.1 min on 16 vCPUs (Intel Xeon).", "Our DFT code, r²SCAN single point with band energies (10 atoms, 75 k-points, bands at 4 k-points): 10 s on 4 vCPUs (Intel Xeon).", "Our DFT code, r²SCAN DFPT Γ-point phonons, permittivity and Born charges with their ground state (10 atoms, 96 k-points, further k-points of its own for the field's response): 40 s on 16 vCPUs (Intel Xeon).", "pydefect, finite-size charge corrections, 12 runs: 1 to 2 s each on 4 vCPUs (AMD EPYC), summing to 13 s.", "Its runs, timed or not, include those on the perfect crystal, and the semilocal search for the defect's structures."]}}